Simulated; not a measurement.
{"formula": "TlMgMnBr5", "space_group": "C2/c", "property": "effective masses", "method": {"name": "r²SCAN+U+rVV10 without spin–orbit coupling or phonons, as the bare bands' conductivity masses, averaged over each edge's carriers at 300 K", "program": "The DFT code and BoltzTraP2 26.3.1", "known_error": "We have no test on magnets, whose masses depend strongly on the functional and the U."}, "notes": ["A carrier's mass is the harmonic mean over directions.", "The distance to the next band is the least at one k-point, among the states within 0.1 eV of the edge.", "Spin–orbit coupling on its heavy atoms can change the masses markedly.", "The moments are held in their order, which a real crystal may have lost at 300 K. Another order, even of nearly the same energy, can halve or double a heavy mass.", "These masses can depend strongly on the U, and with the same U two codes differed by a quarter in one of our tests. Real carriers in such a crystal may hop as small polarons, which are left out.", "The remaining notes are on the crystal's structure and ground state.", "In our tests on five chlorides and bromides, the gap in r²SCAN with a U was up to 1.5 eV too narrow.", "With spin–orbit coupling a gap in r²SCAN+U+rVV10 is usually too narrow, so it needn't be nearer the real one than the gap without.", "r²SCAN+U+rVV10 can choose the wrong magnetic order, or give one to a crystal that really has none."], "caution": "The crystal's structure or ground state is in some doubt; see the notes after the results.", "structure": {"cell": {"a": 8.986, "b": 12.1, "c": 9.633, "beta": 110.46}, "sites": [["Tl", "4e", 0, 0.3448, 0.25], ["Mg", "4a", 0, 0, 0], ["Mn", "4e", 0, 0.6807, 0.25], ["Br", "4e", 0, 0.0763, 0.25], ["Br", "8f", 0.1192, 0.2004, 0.6038], ["Br", "8f", 0.1929, 0.4318, 0.9552]], "relaxed_in": "r²SCAN+U+rVV10 (U = 1.7 eV on Mn)", "starting_structure": "a calculated one from the Alexandria database"}, "values": {"electron_mass_mₑ": 1.3, "electron_masses_by_direction_mₑ": {"at 7° from [101]": 0.9, "at 11° from [10−1]": 1.0, "along b": 3.6}, "electron_density_of_states_mass_mₑ": 2.0, "effective_density_of_conduction_states_at_300_K_per_cm3": 7.3e+19, "distance_to_the_next_conduction_band_of_its_spin_eV": 0.0, "hole_mass_mₑ": 2.4, "hole_masses_by_direction_mₑ": {"at 17° from the normal to the bc plane": 1.3, "along b": 2.4, "at 17° from c": 18}, "hole_density_of_states_mass_mₑ": 4.5, "effective_density_of_valence_states_at_300_K_per_cm3": 2.4e+20, "distance_to_the_next_valence_band_of_its_spin_eV": 0.0}, "ground_state": {"method": "r²SCAN+U+rVV10", "program": "dft", "energy_above_hull_meV_per_atom": 72, "magnetic_order": "antiferromagnetic"}, "notes_on_the_results": {"notes": ["The magnetic cell is twice as large as the crystal's primitive cell. That folds the bands, so the next band can be the same one, brought from another wavevector.", "The remaining notes are on the crystal's structure and ground state.", "The ground state's band edges weren't searched for again with spin–orbit coupling, so its gap with that may be too wide."]}, "run_times": {"this_property": ["r²SCAN+U+rVV10 single point with band energies, 10 runs (32 atoms, 48 k-points, spin-polarised): from 14 s (bands at 2 k-points) to 4.8 min (bands at 160 k-points) on 16 vCPUs, summing to 17 min.", "BoltzTraP2, band interpolation and Boltzmann transport (32 atoms, 44 bands, 503 irreducible k-points): 22 s on 4 vCPUs (AMD EPYC).", "Together these used 4.7 vCPU-hours."]}}